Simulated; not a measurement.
{"formula": "Ca2NiIr", "space_group": "R3m", "property": "orbital make-up of the electronic states", "method": {"name": "r²SCAN+rVV10, with Löwdin's projections of the states", "program": "our DFT code", "known_error": "In our tests on 61 crystals, our DFT code and VASP agreed within 0.05 eV on a centre and 1 point on a share nine times in ten, but another choice of orbitals often changes a share by 10 to 60% of itself, and typically moves a centre by 0.1 eV, or by 0.3 for an early metal's d and 0.7 for a metal's p."}, "notes": ["Our DFT code projects the states on free atoms' orbitals, made orthogonal by Löwdin's method, and our own script averages over energy, so counts and shares are approximate.", "A shell's centre is the mean energy of the middle 80% of its filled states, over all its element's atoms, and its marks are the means around their 10% and 90% points. Its count includes its share of the bonds, so a formally empty shell has one too.", "Energies are from the Fermi level, and states are counted down to −12 eV. A shell may have gaps between its marks, so its centre is a mean and needn't be a level. Weight in a distant band can pull a mark far out, and the centre too.", "Densities of states are of both spins, and are converged to about 5%, except beside narrow peaks and in dips. Those at the Fermi level are averaged over about 0.1 eV, so beside a steep edge they take in its tail.", "The rest of the states lies in shells that aren't named, such as most elements' outer s, or in no orbital, as between the atoms. Most metals' empty p shells aren't projected on, so their neighbours' counts and shares take in part of that weight.", "The empty d shell of Ca is projected on for the shares, and not for the counts.", "The d shell of Ca is wide enough to take in part of the neighbours' states, so its weight at the Fermi level can be too high.", "These states are calculated without spin–orbit coupling, which would split Ir 5d."], "caution": "The crystal's structure or ground state is in some doubt; see the notes after the results.", "structure": {"cell": {"a": 4.081, "c": 22.028}, "sites": [["Ca", "3a", 0, 0, 0], ["Ca", "3a", 0, 0, 0.1667], ["Ni", "3a", 0, 0, 0.4165], ["Ir", "3a", 0, 0, 0.7502]], "relaxed_in": "r²SCAN+rVV10", "starting_structure": "a calculated one from the Alexandria database"}, "values": {"filled_shells": {"Ni 3d": {"electrons_per_atom": 8.9, "centre_eV": -1.98, "lower_mark_eV": -3.6, "upper_mark_eV": -0.5}, "Ir 5d": {"electrons_per_atom": 8.5, "centre_eV": -2.44, "lower_mark_eV": -3.8, "upper_mark_eV": -0.5}}, "states_at_the_fermi_level_per_eV_per_atom": 0.9, "mean_states_per_eV_per_atom_in_ranges_from_the_fermi_level": {"−1.5 to 0 eV": 1.16, "−0.3 to 0 eV": 1.22, "0 to 0.3 eV": 0.6, "0 to 1.5 eV": 0.62}, "shares_at_the_fermi_level_percent": {"Ni 3d": 39, "Ir 5d": 30, "Ca 3d": 15, "the rest": 16}, "states_at_the_fermi_level_per_eV_per_atom_of_its_element": {"Ca 3d": 0.27, "Ni 3d": 1.4, "Ir 5d": 1.08}}, "ground_state": {"method": "r²SCAN+rVV10", "program": "our DFT code", "energy_above_hull_meV_per_atom": 96, "magnetic_order": "antiferromagnetic", "kind_of_order_is_decided_in_this_method": false}, "notes_on_the_results": {"notes": ["Within 1.5 eV of the Fermi level the density of states, per eV and atom and averaged over about 0.1 eV, is highest (1.54) at −0.45 eV. It stays above half of that from −1.03 to +0.08 eV. Within 1.5 eV of the Fermi level it is lowest (0.28) at +0.60 eV.", "The remaining notes are on the crystal's structure and ground state.", "The magnetic order is undecided, since the lowest states are too close to rank with confidence. DFT often gives a metal weak moments that the real one lacks, so this one's may not be real."]}, "run_times": {"this_property": ["Our DFT code, r²SCAN+rVV10 single point with density of states, 2 runs (8 atoms, 10×10×10 k-mesh, 19×19×19 k-mesh for the density of states, spin-polarised): 7.3 to 7.7 min each on 16 vCPUs (Intel Xeon).", "Of these, the runs added for the analysis of the shells (methods run: r²SCAN+rVV10) used 2.0 vCPU-hours.", "Of these, the runs added for the analysis of the Fermi level (methods run: r²SCAN+rVV10) used 2.0 vCPU-hours.", "A calculation may also rest on runs that weren't added for it."]}}